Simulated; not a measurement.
{"formula": "NbAl3", "space_group": "I4/mmm", "property": "relaxed structure and ground state", "method": {"name": "RPBE", "program": "dft", "in_general": "The crystal is relaxed with density functional theory in a plane-wave PAW code, using RPBE, a GGA functional, with spin. DFT starts from a learned potential's guess (PET-MAD or PET-OMat) where that lies near the starting structure, and from the starting structure too where the guess goes far. A few collinear magnetic orders are tried wherever a moment survives, and the relaxation keeps the starting symmetry unless such an order lowers it. All this is at 0 K, for perfectly ordered crystals, without zero-point energy, spin–orbit coupling, a Hubbard U or long-range dispersion forces."}, "values": {"volume_Å3_per_atom": 16.3, "density_g_per_cm3": 4.43, "formation_energy_eV_per_atom": -0.419, "band_gap_eV": 0.0, "magnetic_order": "none"}, "structure": {"cell": {"a": 3.876, "c": 8.683}, "sites": [["Nb", "2a", 0, 0, 0], ["Al", "2b", 0, 0, 0.5], ["Al", "4d", 0, 0.5, 0.25]], "relaxed_in": "RPBE", "starting_structure": "a calculated one from the Materials Project", "before_relaxation": {"space_group": "I4/mmm", "cell": {"a": 3.834, "c": 8.585}, "sites": [["Nb", "2a", 0, 0, 0], ["Al", "2b", 0, 0, 0.5], ["Al", "4d", 0, 0.5, 0.25]]}}, "notes_on_the_results": {"notes": ["Relaxed NbAl₃: space group I4/mmm, 4 atoms in the primitive cell, 16.30 Å³ per atom, 4.43 g/cm³", "Neighbours: Nb has 12 Al (4 at 2.74 and 8 at 2.91 Å) [cuboctahedron]. Al1 has 4 Nb at 2.74 Å and 8 Al at 2.91 Å [cuboctahedron]. Al2 has 8 Al (4 at 2.74 and 4 at 2.91 Å) and 4 Nb at 2.91 Å [cuboctahedron]. The shortest Nb–Nb distance is 3.88 Å.", "Formation energy: −0.419 eV per atom, from bcc Nb (space group Im-3m) and fcc Al (space group Fm-3m).", "Magnetism: no moments survive from a start with parallel spins.", "Band gap (RPBE): none, as the valence and conduction bands overlap, by at least 0.31 eV. The density of states at the Fermi level, averaged over about 0.1 eV, is 0.15 per eV per atom."]}, "run_times": {"this_calculation": ["RPBE single point, 3 runs (4 atoms): from 4 s (512 k-points, light settings) to 5 s (512 k-points, spin-polarised, light settings) on 4 vCPUs (AMD EPYC), summing to 14 s.", "RPBE relaxation, 2 runs (4 atoms): 4 s (600 k-points, 6 steps) and 15 s (3,200 k-points, 5 steps) on 4 vCPUs (AMD EPYC).", "RPBE single point with band energies, 4 runs (4 atoms, 800 k-points): from 4 s (bands at 28 k-points) to 9 s (bands at 969 k-points) on 4 vCPUs (AMD EPYC), summing to 23 s.", "Together these used 3.7 vCPU-minutes."]}}